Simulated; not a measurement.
{"formula": "Nb3Au2", "space_group": "I4/mmm", "property": "plasma frequency and Fermi velocity", "method": {"name": "r²SCAN", "program": "The DFT code and BoltzTraP2 26.3.1", "known_error": "In our tests on 28 metals, its plasma frequencies missed the measured ones by 13% in the median and were mostly too high, most of all in the magnets Fe and FeSn, at 1.7 and 2.6 times the measured."}, "notes": ["BoltzTraP2 interpolated the bands from 525 irreducible k-points. The sums over the Fermi surface are at 300 K, without spin–orbit coupling. The plasma frequency is Drude's, unscreened. All electrons are taken to have one mean free path λ, which isn't calculated. Correlations that make electrons heavier are left out."], "values": {"plasma_frequency_eV": 4.22, "rms_fermi_velocity_1e5_m_per_s": 4.27, "resistivity_times_mean_free_path_1e-16_ohm_m2": 12.4, "lowest_plasma_frequency_eV": 3.53, "highest_plasma_frequency_eV": 4.53, "resistivity_times_mean_free_path_along_best_axis_1e-16_ohm_m2": 10.9, "resistivity_times_mean_free_path_along_worst_axis_1e-16_ohm_m2": 17.0}, "structure": {"cell": {"a": 3.403, "c": 15.275}, "sites": [["Nb", "2a", 0, 0, 0], ["Nb", "4e", 0, 0, 0.3999], ["Au", "4e", 0, 0, 0.1995]], "relaxed_in": "r²SCAN", "starting_structure": "a measured one from the Crystallography Open Database"}, "ground_state": {"method": "r²SCAN", "program": "dft", "energy_above_hull_meV_per_atom": 0, "magnetic_order": "none"}, "notes_on_the_results": {"notes": ["The plasma frequency is 4.53 eV in the ab plane and 3.53 along c, with a root mean square of 4.22.", "The resistivity times λ is 10.9 × 10⁻¹⁶ Ω m² in the ab plane and 17.0 along c, with a harmonic mean of 12.4."]}, "run_times": {"this_property": ["r²SCAN single point with band energies, 4 runs (5 atoms, 512 k-points): from 12 s (bands at 87 k-points) to 31 s (bands at 320 k-points) on 4 vCPUs, summing to 80 s.", "r²SCAN single point with band energies (5 atoms, 512 k-points, bands at 525 k-points): 15 s on 16 vCPUs (Intel Xeon).", "BoltzTraP2, band interpolation and Boltzmann transport, 3 runs (5 atoms, 5 bands): from 6 s (87 irreducible k-points) to 9 s (212 irreducible k-points) on 4 vCPUs, summing to 22 s.", "Together these used 11 vCPU-minutes."]}}